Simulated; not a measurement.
{"material": "amorphous Si₈₅C₁₅ at 2.435 g/cm³", "family": "covalent amorphous films", "design": {"base": "Si", "second": "C", "second_percent": 15, "third": null, "third_percent": 0, "fourth": null, "fourth_percent": 0, "packing": 102}, "nominal_atomic_percent": {"C": 15.0, "Si": 85.0}, "method": "One cell of this glass, which learned potentials quenched from the melt and DFT then relaxed. One cell's values scatter about the glass's. Springs hindered gas molecules from forming while it was hot, and where there is Si they also hinder any O from bonding to C or H. The density is an input. So fast a quench leaves far more dangling bonds than a real film has, and the composition may really crystallise or unmix. VASP then calculated the cells in r²SCAN+rVV10 at one k-point, without spin. A cell counts as relaxed if no force is over 0.15 eV/Å. A learned potential proposes how the ions follow a strain or a field, and directions in which it slides are pinned. That can leave one cell's modulus a fifth too high. The moduli are Voigt's averages, an upper bound. Neighbours are counted within 0.4 Å of the sum of their covalent radii but not across four-membered rings, and their means are over the atoms other than hydrogen. The mean bond length averages each kind of bond's median, and leaves out bonds to hydrogen. The formation energy is from the elements' crystals and molecules, whose runs had their own cutoff and k-meshes, with no correction. The electrons' responses are plain r²SCAN's. The spectrum is of independent electrons on a finer mesh, with the empty bands raised by HSE06's shift. The index is at 633 nm, from ε∞ in a finite field, with that spectrum's dispersion. A defect's absorption can pull a cell's index below √ε∞.", "check_against_measurements": {"summary": "Against measurements on deposited films, at their measured densities, this method's mean error, and its root-mean-square error in a change, were: Young's modulus 15% high and 31% (9 cases, and 4 with no value); index 31% high and 76% (10 cases, and 7 with no value); dielectric constant κ 4% low and 23% (13 cases, and 1 with no value). Over amorphous materials of all sorts, they were 1% high and 2% for 50 bond lengths, and 1% high and 13% for 53 coordination numbers. The index did no better than predicting no change. No formation energy or thermal conductivity was compared.", "properties": {"Young's modulus": {"bar": "missed, with an error in a change of 31%, against a bar of 22% and 143% for predicting no change", "least_change_taken_as_resolved": "37%"}, "dielectric constant κ": {"bar": "missed, with an error in a change of 23%, against a bar of 15% and 40% for predicting no change", "least_change_taken_as_resolved": "27%"}, "mean bond length": {"bar": "missed, with an error in a change of 2.7% among films, against a bar of 2% and 22% for predicting no change", "least_change_taken_as_resolved": "4%"}, "mean coordination number": {"bar": "missed, with an error in a change of 13% (15% among films), against a bar of 10% and 69% for predicting no change", "least_change_taken_as_resolved": "17%"}}, "failed": {"refractive index": "an error in a change of 76%, against a bar of 3.5% and 18% for predicting no change"}}, "atoms_in_the_cell": {"C": 15, "Si": 85}, "density_g_per_cm3": 2.435, "youngs_modulus_gpa": 141.407, "mean_coordination": 3.96, "mean_bond_length_angstrom": 2.234, "formation_energy_ev_per_atom": 0.242, "pressure_gpa": -1.457, "bulk_modulus_gpa": 85.239, "shear_modulus_gpa": 57.787, "hse06_gap_between_levels_at_gamma_ev": 0.429, "failures": ["It gave no response to a field. Its gap in r²SCAN is under 0.25 eV, which is too narrow for a finite field."], "structure_from_the_learned_potential": {"cubic_cell_side_angstrom": 12.053, "positions_angstrom": {"C": [[9.201, 6.095, 11.446], [7.898, 8.62, 10.176], [10.527, 1.449, 11.536], [10.13, 11.736, 1.961], [11.49, 9.127, 3.076], [0.453, 7.917, 0.063], [11.316, 10.681, 11.355], [5.848, 7.438, 3.759], [10.721, 8.152, 9.516], [8.147, 11.345, 11.776], [8.147, 9.616, 3.255], [6.54, 8.718, 0.872], [9.656, 8.767, 0.671], [8.366, 6.717, 2.533], [11.167, 6.247, 2.116]], "Si": [[4.705, 10.372, 4.043], [7.111, 8.118, 2.591], [0.723, 10.982, 0.54], [11.051, 8.835, 11.376], [9.516, 3.285, 2.085], [1.009, 0.027, 4.218], [5.021, 2.147, 10.674], [0.133, 1.905, 0.393], [1.989, 7.854, 10.985], [11.882, 0.354, 2.194], [9.416, 0.578, 6.442], [5.19, 1.556, 0.867], [8.024, 5.79, 8.045], [2.436, 7.102, 2.434], [11.005, 2.401, 6.467], [6.916, 11.046, 3.23], [7.572, 3.461, 8.48], [3.67, 7.579, 0.511], [8.932, 1.04, 2.574], [5.871, 7.156, 11.975], [6.792, 9.162, 6.864], [3.219, 2.9, 9.175], [11.524, 5.49, 6.94], [3.795, 6.232, 7.674], [9.859, 9.84, 2.304], [11.29, 7.337, 3.653], [3.181, 11.962, 3.358], [3.736, 11.812, 1.099], [3.883, 3.974, 7.167], [10.153, 10.368, 6.13], [7.876, 0.692, 4.613], [7.198, 0.271, 1.163], [0.882, 8.929, 1.719], [10.337, 4.645, 10.861], [6.013, 7.079, 7.816], [6.056, 5.911, 4.707], [0.848, 6.414, 5.234], [1.711, 4.867, 3.627], [9.63, 6.927, 1.154], [4.911, 10.534, 6.36], [1.141, 1.652, 5.974], [1.399, 4.183, 9.768], [10.768, 1.499, 9.664], [8.736, 1.378, 8.579], [4.163, 8.065, 3.913], [11.312, 4.563, 3.024], [1.905, 6.388, 9.186], [4.077, 1.976, 3.956], [8.271, 5.41, 5.726], [10.366, 9.73, 8.424], [6.106, 8.143, 9.89], [7.432, 5.353, 11.921], [3.004, 7.429, 5.878], [7.786, 4.947, 2.166], [4.865, 0.579, 7.431], [8.418, 9.132, 5.082], [7.67, 11.844, 9.961], [8.024, 9.385, 11.92], [9.979, 11.795, 0.061], [9.299, 2.828, 11.835], [5.441, 0.113, 9.63], [0.414, 4.233, 11.861], [2.054, 0.54, 11.643], [4.815, 10.037, 10.343], [6.272, 2.358, 4.742], [1.817, 11.666, 9.499], [7.108, 3.315, 10.761], [11.996, 10.05, 4.683], [2.73, 9.561, 9.551], [9.09, 7.194, 9.868], [2.985, 9.451, 7.229], [2.574, 1.051, 7.846], [0.924, 8.772, 6.423], [5.892, 4.11, 3.247], [4.057, 3.326, 2.022], [5.857, 2.748, 6.983], [0.583, 6.285, 0.995], [11.601, 11.343, 9.597], [11.968, 7.397, 8.269], [11.409, 3.652, 8.678], [8.074, 9.888, 8.794], [10.316, 4.338, 5.256], [9.091, 7.023, 4.327], [4.827, 9.66, 0.598], [2.629, 3.308, 5.23]]}}, "structure_relaxed_by_dft": {"cubic_cell_side_angstrom": 12.053, "positions_angstrom": {"C": [[9.201, 6.095, 11.457], [7.91, 8.645, 10.188], [10.528, 1.441, 11.553], [10.126, 11.738, 1.981], [11.507, 9.133, 3.083], [0.446, 7.915, 0.039], [11.336, 10.688, 11.362], [5.853, 7.436, 3.765], [10.717, 8.163, 9.519], [8.142, 11.356, 11.776], [8.155, 9.614, 3.269], [6.536, 8.726, 0.892], [9.661, 8.779, 0.684], [8.375, 6.736, 2.553], [11.159, 6.256, 2.126]], "Si": [[4.711, 10.356, 4.027], [7.11, 8.134, 2.603], [0.744, 10.971, 0.557], [11.046, 8.845, 11.378], [9.512, 3.285, 2.081], [1.005, 0.051, 4.241], [5.001, 2.143, 10.67], [0.159, 1.891, 0.402], [1.988, 7.832, 10.962], [11.894, 0.329, 2.201], [9.373, 0.565, 6.419], [5.171, 1.506, 0.844], [8.017, 5.797, 8.056], [2.449, 7.037, 2.404], [10.953, 2.379, 6.481], [6.904, 11.033, 3.217], [7.574, 3.468, 8.494], [3.67, 7.535, 0.486], [8.921, 1.052, 2.57], [5.874, 7.137, 11.99], [6.8, 9.152, 6.875], [3.218, 2.896, 9.164], [11.527, 5.503, 6.959], [3.805, 6.262, 7.644], [9.862, 9.849, 2.315], [11.304, 7.356, 3.668], [3.175, 11.958, 3.393], [3.719, 11.777, 1.132], [3.893, 3.996, 7.169], [10.152, 10.362, 6.122], [7.856, 0.675, 4.6], [7.195, 0.282, 1.159], [0.898, 8.906, 1.723], [10.35, 4.627, 10.865], [6.017, 7.109, 7.895], [6.244, 5.818, 4.424], [0.863, 6.467, 5.242], [1.652, 4.874, 3.659], [9.632, 6.95, 1.16], [4.923, 10.52, 6.346], [1.11, 1.674, 5.992], [1.402, 4.159, 9.772], [10.766, 1.493, 9.667], [8.736, 1.389, 8.566], [4.157, 8.055, 3.895], [11.278, 4.569, 3.037], [1.888, 6.366, 9.149], [4.054, 1.993, 3.946], [8.291, 5.416, 5.74], [10.37, 9.764, 8.418], [6.109, 8.173, 9.94], [7.431, 5.347, 11.929], [2.984, 7.489, 5.867], [7.801, 4.962, 2.184], [4.872, 0.575, 7.396], [8.424, 9.126, 5.101], [7.669, 11.866, 9.956], [8.03, 9.398, 11.932], [9.985, 11.792, 0.073], [9.293, 2.822, 11.829], [5.437, 0.119, 9.608], [0.432, 4.232, 11.871], [2.061, 0.525, 11.632], [4.822, 10.059, 10.363], [6.254, 2.331, 4.75], [1.835, 11.669, 9.487], [7.109, 3.293, 10.775], [11.989, 10.076, 4.672], [2.75, 9.563, 9.567], [9.086, 7.216, 9.887], [2.965, 9.49, 7.236], [2.584, 1.036, 7.821], [0.867, 8.877, 6.502], [5.885, 3.971, 3.172], [4.042, 3.29, 1.946], [5.861, 2.761, 6.995], [0.555, 6.287, 0.977], [11.615, 11.356, 9.602], [11.943, 7.408, 8.263], [11.422, 3.636, 8.671], [8.083, 9.908, 8.787], [10.305, 4.319, 5.281], [9.128, 7.037, 4.343], [4.806, 9.637, 0.616], [2.627, 3.324, 5.24]]}}, "run_times": ["melt and quenches on learned NEPs in LAMMPS, and an anneal on PET-MAD-S 1.6, 6 runs (100 atoms): 4,118 to 4,319 s each on 4 vCPUs (AMD EPYC).", "r²SCAN+rVV10 relaxation in VASP, 6 runs (100 atoms): 329 to 1,067 s each on 16 vCPUs (AMD EPYC, Intel Xeon).", "r²SCAN response to a field in VASP, 2 runs (100 atoms): 987 to 1,978 s each on 16 vCPUs (AMD EPYC, Intel Xeon).", "r²SCAN+rVV10 force constants in VASP, 2 runs (100 atoms): 383 to 567 s each on 16 vCPUs (Intel Xeon).", "r²SCAN+rVV10 elastic constants in VASP, 6 runs (100 atoms): 861 to 1,426 s each on 16 vCPUs (AMD EPYC).", "HSE06 levels in VASP, 4 runs (100 atoms): 102 to 143 s each on 16 vCPUs (AMD EPYC).", "r²SCAN optical spectrum in VASP, 4 runs (100 atoms): 434 to 852 s each on 16 vCPUs (AMD EPYC, Intel Xeon).", "r²SCAN response to a field in VASP, with no result, 2 runs: 85 to 125 s each on 16 vCPUs (AMD EPYC)."]}